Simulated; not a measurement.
{"formula": "Tl3MnCl6", "space_group": "P-1", "property": "effective masses", "method": {"name": "r²SCAN+U+rVV10 without spin–orbit coupling or phonons, as the bare bands' conductivity masses, averaged over each edge's carriers at 300 K", "program": "The DFT code and BoltzTraP2 26.3.1", "known_error": "We have no test on magnets, whose masses depend strongly on the functional and the U."}, "notes": ["A carrier's mass is the harmonic mean over directions.", "The distance to the next band is the least at one k-point, among the states within 0.1 eV of the edge.", "The moments are held in their order, which a real crystal may have lost at 300 K. Another order, even of nearly the same energy, can halve or double a heavy mass.", "Values are capped at 50 mₑ. A heavier mass is only rough, and the interpolation's noise can make it far too light.", "These masses can depend strongly on the U, and with the same U two codes differed by a quarter in one of our tests. Real carriers in such a crystal may hop as small polarons, which are left out.", "The remaining notes are on the crystal's structure and ground state.", "In our tests on five chlorides and bromides, the gap in r²SCAN with a U was up to 1.5 eV too narrow.", "r²SCAN+U+rVV10 can choose the wrong magnetic order, or give one to a crystal that really has none."], "caution": "Some of these results are doubtful; see the notes after them.", "values": {"electron_mass_mₑ": 1.1, "electron_masses_by_direction_mₑ": {"at 8° from b": 0.69, "at 7° from a": 0.93, "normal to the ab plane": 5.2}, "electron_density_of_states_mass_mₑ": 1.0, "effective_density_of_conduction_states_at_300_K_per_cm3": 2.6e+19, "distance_to_the_next_conduction_band_of_its_spin_eV": 0.02, "hole_mass_mₑ": 1.9, "hole_masses_by_direction_mₑ": {"at 8° from [110]": 0.95, "at 20° from the normal to the bc plane": 1.8, "normal to the ab plane": "over 50"}, "hole_density_of_states_mass_mₑ": 2.5, "effective_density_of_valence_states_at_300_K_per_cm3": 1e+20, "distance_to_the_next_valence_band_of_its_spin_eV": 0.02}, "structure": {"cell": {"a": 6.933, "b": 12.733, "c": 13.084, "alpha": 72.78, "beta": 88.66, "gamma": 88.82}, "sites": [["Tl", "1a", 0, 0, 0], ["Tl", "1e", 0.5, 0.5, 0], ["Tl", "1f", 0.5, 0, 0.5], ["Tl", "1g", 0, 0.5, 0.5], ["Tl", "2i", 0.0074, 0.1552, 0.596], ["Tl", "2i", 0.0362, 0.6708, 0.0787], ["Tl", "2i", 0.4646, 0.3987, 0.33], ["Tl", "2i", 0.4656, 0.9279, 0.8446], ["Mn", "2i", 0.0117, 0.7492, 0.746], ["Mn", "2i", 0.4764, 0.2623, 0.7435], ["Cl", "2i", 0.0847, 0.6404, 0.6079], ["Cl", "2i", 0.0953, 0.1349, 0.1454], ["Cl", "2i", 0.1512, 0.4137, 0.146], ["Cl", "2i", 0.1812, 0.1591, 0.8043], ["Cl", "2i", 0.1948, 0.917, 0.6114], ["Cl", "2i", 0.2065, 0.6286, 0.3334], ["Cl", "2i", 0.2855, 0.1574, 0.3774], ["Cl", "2i", 0.3059, 0.3849, 0.5696], ["Cl", "2i", 0.3178, 0.7008, 0.836], ["Cl", "2i", 0.3469, 0.8556, 0.1047], ["Cl", "2i", 0.3734, 0.3966, 0.8324], ["Cl", "2i", 0.4476, 0.8705, 0.3744]], "relaxed_in": "r²SCAN+U+rVV10 (U = 1.7 eV on Mn)", "starting_structure": "a calculated one from the Alexandria database"}, "ground_state": {"method": "r²SCAN+U+rVV10", "program": "dft", "energy_above_hull_meV_per_atom": 49, "magnetic_order": "antiferromagnetic"}, "notes_on_the_results": {"notes": ["Holes: 0.95 mₑ at 8° from [110], 1.78 at 20° from the normal to the bc plane and over 2400 normal to the ab plane, with a harmonic mean of 1.86. Their density-of-states mass, with all bands and valleys, is 2.52 mₑ. At the edge's own wavevector, the next band of its spin lies 0.32 eV lower. Among the states within 0.1 eV of the edge, that vertical distance falls to about 0.02 eV.", "The gap of these bands, 0.43 eV, is well under HSE06's, 0.90, but HSE06 can overstate the gaps of such compounds, so either may be the nearer.", "The real crystal may be a metal, without these band edges.", "The magnetic cell is twice as large as the crystal's primitive cell. That folds the bands, so the next band can be the same one, brought from another wavevector.", "The remaining notes are on the crystal's structure and ground state.", "The crystal's relaxation began in space group P2_1/c with 20 atoms in the primitive cell, and didn't keep that symmetry.", "Against the structure on which the magnetic orders were first compared, the lowest one's relaxation strains the crystal by up to 2.9% and shifts atoms by up to 0.52 Å.", "The ground state's band edges weren't searched for again with spin–orbit coupling, so its gap with that may be too wide."]}, "run_times": {"this_property": ["r²SCAN+U+rVV10 single point with band energies, 13 runs (80 atoms, 48 k-points, spin-polarised): from 3.9 min (bands at 16 k-points) to 20 min (bands at 108 k-points) on 16 vCPUs, summing to 2.4 h.", "BoltzTraP2, band interpolation and Boltzmann transport (80 atoms, 14 bands, 486 irreducible k-points): 10 s on 4 vCPUs (AMD EPYC).", "Together these used 39 vCPU-hours."]}}